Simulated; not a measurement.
{"material": "amorphous Zr₀.₈Hf₀.₂O₂ on Si", "family": "amorphous insulators on silicon, germanium and other cubic channels", "design": {"channel": "Si", "host": "Zr", "guest": "Hf", "share": 0.2, "nitrogen": 0}, "what": "one periodic stack of amorphous Zr₀.₈Hf₀.₂O₂ and Si(001), with two interfaces", "formula": "Hf7Zr28O86Si88", "method": "A stack is periodic, with two abrupt interfaces on Si(001), and has no native oxide, interlayer, hydrogen or fixed charge. The insulator has just enough extra anions to take the electrons of the faces' cut bonds. The insulator was melted and quenched between the faces by the learned potential PET-MAD, with every mass set to 25 u, under restraints that keep the channel whole, its back bonds free of anions, the anions apart and the film unpolarised. Then r²SCAN relaxed it for up to about eight steps at one k-point, with the channel's inner planes held, and lined up the two sides by the potentials at their atoms. The insulator's edges are medians over 6 cells of the glass alone, which PET-MAD quenched and r²SCAN relaxed. They are from PBE0 with 1/ε∞ of exact exchange, in one snapshot of PET-MAD's zero-point and 300 K vibrations. The channel's edges are HSE06's at r²SCAN's lattice, with the valence edge raised as spin–orbit coupling raises r²SCAN's. The code is our DFT code, but for the channel's lattice and spin–orbit shift and the glass's ε∞, which are VASP's.", "check_against_measurements": {"summary": "This method failed its check, against internal photoemission from one group on 12 channels and photoemission from seven groups on silicon. Between channels, a change in the insulator's conduction edge over the channel's valence edge was 0.68 eV off (root mean square), where 0.5 was allowed and predicting no change gives 0.70. A change of insulator was 0.69 eV off for electrons, against 0.64, and 0.87 for holes, against 0.92. Without silica, both were about twice as far off as predicting no change. Against internal photoemission, the conduction edges of insulators other than silica lay 0.5 eV too low on silicon, on average, and 0.5 eV too high on germanium. Barriers for holes were 0.7 eV too high on average, and Al₂O₃'s and HfO₂'s on silicon 0.9 to 2.3 eV too high. Nine of the alloy channels weren't compared, SiGe among them. The channel's gap, which the barrier for electrons subtracts, is unchecked, as are the density, the permittivity and the bonds.", "properties": {}}, "caveats": ["The potential feels no long-range field, and it sets where the ions near the interface end up, and so the interface's dipole. Melting eight pairs again in r²SCAN moved their mean barriers by up to 0.7 eV, and the standard errors leave that out.", "A stack has a gap if r²SCAN gives it over 0.3 eV at its one k-point. The others are averaged in, and the mean is unsound if they are the majority.", "By our own rule, a cell is partly crystallised if its cations' strongest Bragg peak is over half a perfect crystal's. Glassy ones have 0.15 to 0.4 of it, and some lie between.", "The hybrid's gaps of these glasses can miss those of real films by about 2 eV either way. Silica's is 9.9 eV against a measured 8.9 (Afanas'ev and Stesmans, 2000)."], "why_null": "On silicon, melts by this potential put the conduction edges of Al₂O₃, AlN and ZrO₂ 0.9 to 1.7 eV below those from internal photoemission, so such melts' barriers are left null where the cations are mostly Al or mostly Zr.", "against_photoemission": "This very pair wasn't compared. In the check's ZrO₂ on Si, the insulator's conduction edge over the channel's valence edge is 0.57 eV below the median of 3 series of measurements (whose values span 1.0 eV), and the barrier for holes is 0.30 eV above the median of 3 series of measurements (whose values span 0.6 eV). This design may miss by another amount.", "this_stack": {"electron_barrier_ev": null, "hole_barrier_ev": null, "r2scan_gap_at_one_k_point_ev": 1.182}, "mean_of_all_stacks": {"electron_barrier_ev": null, "hole_barrier_ev": null, "percent_with_a_gap": 100.0}, "partly_crystallised": false, "strongest_bragg_peak_of_the_cations": 0.293, "mean_atom_of_the_channel_faces": {"bonds_to_insulator_anions": 2.0, "bonds_to_insulator_cations": 0.0, "bonds_along_the_face": 0.0, "share_with_under_four_bonds": 0.0}, "largest_force_left_ev_angstrom": 0.092, "quench_ps": 13.8, "structure_from_learned_potential": {"lattice_angstrom": [[10.88, 0.0, 0.0], [0.0, 10.88, 0.0], [0.0, 0.0, 29.927]], "sites_fractional": [["Si", 0.0238, 0.0251, 0.4583], ["Si", 0.2337, 0.2294, 0.4573], ["Si", 0.0262, 0.5107, 0.4579], ["Si", 0.2257, 0.7252, 0.4553], ["Si", 0.5197, 0.0267, 0.455], ["Si", 0.7289, 0.2295, 0.4539], ["Si", 0.5233, 0.5355, 0.4552], ["Si", 0.7266, 0.7441, 0.4586], ["Si", 0.1296, 0.3734, 0.4101], ["Si", 0.3751, 0.1279, 0.4099], ["Si", 0.1238, 0.8767, 0.412], ["Si", 0.3747, 0.6291, 0.4092], ["Si", 0.6243, 0.3803, 0.4115], ["Si", 0.8779, 0.1252, 0.4108], ["Si", 0.6232, 0.8789, 0.4099], ["Si", 0.8751, 0.6264, 0.4156], ["Si", 0.0003, 0.2517, 0.3645], ["Si", 0.2509, 0.9987, 0.3649], ["Si", 0.9974, 0.7505, 0.3662], ["Si", 0.2527, 0.499, 0.364], ["Si", 0.4997, 0.2546, 0.3646], ["Si", 0.7526, 0.0003, 0.3644], ["Si", 0.4994, 0.7539, 0.3638], ["Si", 0.7536, 0.5025, 0.366], ["Si", 0.125, 0.125, 0.3181], ["Si", 0.375, 0.375, 0.3181], ["Si", 0.125, 0.625, 0.3181], ["Si", 0.375, 0.875, 0.3181], ["Si", 0.625, 0.125, 0.3181], ["Si", 0.875, 0.375, 0.3181], ["Si", 0.625, 0.625, 0.3181], ["Si", 0.875, 0.875, 0.3181], ["Si", 0.0, 0.0, 0.2727], ["Si", 0.25, 0.25, 0.2727], ["Si", 0.0, 0.5, 0.2727], ["Si", 0.25, 0.75, 0.2727], ["Si", 0.5, 0.0, 0.2727], ["Si", 0.75, 0.25, 0.2727], ["Si", 0.5, 0.5, 0.2727], ["Si", 0.75, 0.75, 0.2727], ["Si", 0.125, 0.375, 0.2272], ["Si", 0.375, 0.125, 0.2272], ["Si", 0.125, 0.875, 0.2272], ["Si", 0.375, 0.625, 0.2272], ["Si", 0.625, 0.375, 0.2272], ["Si", 0.875, 0.125, 0.2272], ["Si", 0.625, 0.875, 0.2272], ["Si", 0.875, 0.625, 0.2272], ["Si", 0.0, 0.25, 0.1818], ["Si", 0.25, 0.0, 0.1818], ["Si", 0.0, 0.75, 0.1818], ["Si", 0.25, 0.5, 0.1818], ["Si", 0.5, 0.25, 0.1818], ["Si", 0.75, 0.0, 0.1818], ["Si", 0.5, 0.75, 0.1818], ["Si", 0.75, 0.5, 0.1818], ["Si", 0.125, 0.125, 0.1363], ["Si", 0.375, 0.375, 0.1363], ["Si", 0.125, 0.625, 0.1363], ["Si", 0.375, 0.875, 0.1363], ["Si", 0.625, 0.125, 0.1363], ["Si", 0.875, 0.375, 0.1363], ["Si", 0.625, 0.625, 0.1363], ["Si", 0.875, 0.875, 0.1363], ["Si", 0.9995, 0.0006, 0.0924], ["Si", 0.2475, 0.2547, 0.0909], ["Si", 0.0017, 0.4997, 0.089], ["Si", 0.2542, 0.7464, 0.0904], ["Si", 0.5012, 0.9996, 0.0889], ["Si", 0.7484, 0.2514, 0.0897], ["Si", 0.5027, 0.4982, 0.0911], ["Si", 0.7476, 0.7524, 0.0906], ["Si", 0.1311, 0.381, 0.0416], ["Si", 0.3739, 0.1306, 0.0466], ["Si", 0.1295, 0.8779, 0.0488], ["Si", 0.3801, 0.6201, 0.0446], ["Si", 0.6268, 0.3786, 0.0434], ["Si", 0.8777, 0.1268, 0.0463], ["Si", 0.6255, 0.8738, 0.0415], ["Si", 0.8727, 0.6269, 0.0458], ["Si", 0.0215, 0.231, 0.0009], ["Si", 0.2294, 0.0233, 0.0032], ["Si", 0.9888, 0.7703, 0.0054], ["Si", 0.2808, 0.4844, 0.9938], ["Si", 0.4801, 0.2697, 0.0002], ["Si", 0.7793, 0.9805, 0.0005], ["Si", 0.5201, 0.7223, 0.9978], ["Si", 0.7358, 0.522, 0.9976], ["Zr", 0.4458, 0.8353, 0.6549], ["Zr", 0.1337, 0.0558, 0.6236], ["O", 0.6197, 0.8531, 0.7896], ["O", 0.4495, 0.7096, 0.8445], ["O", 0.4613, 0.4933, 0.5026], ["O", 0.1218, 0.1224, 0.9915], ["O", 0.3816, 0.3746, 0.9822], ["O", 0.2204, 0.9964, 0.5704], ["O", 0.2572, 0.4669, 0.7697], ["O", 0.9118, 0.1284, 0.6888], ["O", 0.5477, 0.3089, 0.5705], ["Zr", 0.5569, 0.6706, 0.8971], ["O", 0.7978, 0.9544, 0.8603], ["Zr", 0.3955, 0.5275, 0.821], ["O", 0.9669, 0.2787, 0.9549], ["O", 0.6288, 0.6222, 0.9797], ["Zr", 0.7831, 0.8062, 0.8208], ["O", 0.9699, 0.9749, 0.5054], ["O", 0.4478, 0.8184, 0.5902], ["O", 0.9314, 0.6973, 0.801], ["O", 0.4777, 0.2128, 0.6768], ["O", 0.4611, 0.6153, 0.7583], ["Zr", 0.381, 0.3925, 0.5459], ["O", 0.0438, 0.7276, 0.958], ["O", 0.2405, 0.1231, 0.8685], ["Zr", 0.5613, 0.2703, 0.7443], ["O", 0.7133, 0.7292, 0.8778], ["Hf", 0.362, 0.2116, 0.8271], ["O", 0.867, 0.7709, 0.5899], ["O", 0.5048, 0.9664, 0.9016], ["O", 0.6998, 0.1583, 0.7183], ["O", 0.7617, 0.82, 0.5035], ["Zr", 0.8535, 0.2646, 0.738], ["O", 0.128, 0.1288, 0.4719], ["O", 0.0811, 0.9276, 0.6825], ["Zr", 0.0705, 0.1183, 0.8334], ["O", 0.7142, 0.2929, 0.7862], ["O", 0.1257, 0.6199, 0.4692], ["Hf", 0.6245, 0.5759, 0.7136], ["O", 0.492, 0.3722, 0.7995], ["O", 0.0384, 0.4901, 0.6183], ["O", 0.4633, 0.7505, 0.9488], ["O", 0.7836, 0.4535, 0.7212], ["O", 0.0251, 0.0346, 0.8918], ["O", 0.0072, 0.2813, 0.856], ["O", 0.1344, 0.72, 0.6209], ["Zr", 0.2762, 0.6248, 0.7302], ["O", 0.6715, 0.5062, 0.6478], ["O", 0.4507, 0.9177, 0.7267], ["O", 0.1944, 0.6017, 0.8387], ["O", 0.8894, 0.8773, 0.9854], ["Zr", 0.867, 0.4607, 0.6502], ["O", 0.2151, 0.471, 0.5631], ["Hf", 0.134, 0.6535, 0.9061], ["O", 0.7907, 0.462, 0.8553], ["Zr", 0.1468, 0.3415, 0.7278], ["Zr", 0.4339, 0.8497, 0.7927], ["O", 0.6254, 0.1269, 0.4703], ["O", 0.2069, 0.4805, 0.6865], ["O", 0.8596, 0.3696, 0.5858], ["Zr", 0.7262, 0.2508, 0.5648], ["O", 0.7539, 0.0177, 0.9484], ["O", 0.5295, 0.4986, 0.8728], ["O", 0.0984, 0.2206, 0.5958], ["Zr", 0.8901, 0.3768, 0.9044], ["O", 0.0078, 0.4278, 0.7729], ["O", 0.977, 0.972, 0.6058], ["O", 0.7996, 0.4721, 0.9534], ["O", 0.9954, 0.7776, 0.8729], ["O", 0.0004, 0.4368, 0.504], ["O", 0.7553, 0.0686, 0.5801], ["O", 0.3955, 0.4561, 0.6146], ["O", 0.7436, 0.682, 0.7498], ["O", 0.3803, 0.9951, 0.8235], ["O", 0.1844, 0.2463, 0.7933], ["O", 0.28, 0.9693, 0.9571], ["Zr", 0.5431, 0.3678, 0.6403], ["O", 0.6259, 0.6364, 0.4711], ["Zr", 0.8525, 0.9151, 0.5511], ["O", 0.5204, 0.203, 0.8623], ["O", 0.5226, 0.4205, 0.708], ["Zr", 0.6493, 0.3571, 0.8469], ["Hf", 0.9707, 0.9909, 0.7313], ["O", 0.0742, 0.9467, 0.7928], ["Zr", 0.757, 0.0759, 0.6534], ["O", 0.2795, 0.7736, 0.5027], ["Hf", 0.2183, 0.5603, 0.625], ["Zr", 0.9217, 0.5893, 0.7463], ["Zr", 0.6787, 0.869, 0.7226], ["Zr", 0.3655, 0.0893, 0.7015], ["O", 0.5924, 0.7364, 0.6841], ["O", 0.3199, 0.9799, 0.6511], ["O", 0.0933, 0.6688, 0.7443], ["Zr", 0.9784, 0.7966, 0.6418], ["O", 0.7427, 0.2481, 0.8922], ["O", 0.9778, 0.3557, 0.6924], ["O", 0.7083, 0.257, 0.6366], ["O", 0.459, 0.9839, 0.502], ["O", 0.4202, 0.1647, 0.7629], ["O", 0.9647, 0.153, 0.7721], ["O", 0.2035, 0.1812, 0.6969], ["Hf", 0.1081, 0.7691, 0.811], ["Zr", 0.1224, 0.4186, 0.8316], ["O", 0.8294, 0.917, 0.7647], ["O", 0.6088, 0.9701, 0.6656], ["Zr", 0.348, 0.8968, 0.543], ["O", 0.0392, 0.499, 0.8901], ["O", 0.2735, 0.7708, 0.7758], ["Zr", 0.0458, 0.3754, 0.5653], ["O", 0.912, 0.6302, 0.6773], ["O", 0.2244, 0.8109, 0.8749], ["O", 0.7794, 0.2763, 0.5022], ["O", 0.2927, 0.2791, 0.5045], ["O", 0.3402, 0.6818, 0.6694], ["Hf", 0.6192, 0.106, 0.9099], ["O", 0.8355, 0.9022, 0.6827], ["Zr", 0.3228, 0.9601, 0.8924], ["O", 0.2993, 0.3812, 0.8526], ["O", 0.2419, 0.5576, 0.9487], ["O", 0.5439, 0.1925, 0.9603], ["Zr", 0.9127, 0.911, 0.9085]]}, "structure_after_r2scan": {"lattice_angstrom": [[10.88, 0.0, 0.0], [0.0, 10.88, 0.0], [0.0, 0.0, 29.927]], "sites_fractional": [["Si", 0.0229, 0.0215, 0.4563], ["Si", 0.2334, 0.2247, 0.4549], ["Si", 0.027, 0.507, 0.4565], ["Si", 0.2263, 0.7205, 0.4535], ["Si", 0.5227, 0.0208, 0.4521], ["Si", 0.7307, 0.2262, 0.4525], ["Si", 0.5228, 0.5314, 0.4538], ["Si", 0.7276, 0.7384, 0.4564], ["Si", 0.1307, 0.3714, 0.4093], ["Si", 0.3755, 0.1232, 0.409], ["Si", 0.1243, 0.8735, 0.4115], ["Si", 0.3751, 0.6256, 0.4083], ["Si", 0.6253, 0.3778, 0.4113], ["Si", 0.8785, 0.1231, 0.4097], ["Si", 0.626, 0.8745, 0.4083], ["Si", 0.8758, 0.622, 0.4151], ["Si", 0.0004, 0.2508, 0.3638], ["Si", 0.2496, 0.9967, 0.3641], ["Si", 0.9969, 0.7484, 0.3658], ["Si", 0.2521, 0.4979, 0.3631], ["Si", 0.4994, 0.2529, 0.3643], ["Si", 0.7524, 0.9997, 0.3634], ["Si", 0.4989, 0.752, 0.363], ["Si", 0.7528, 0.5013, 0.3653], ["Si", 0.125, 0.125, 0.3181], ["Si", 0.375, 0.375, 0.3181], ["Si", 0.125, 0.625, 0.3181], ["Si", 0.375, 0.875, 0.3181], ["Si", 0.625, 0.125, 0.3181], ["Si", 0.875, 0.375, 0.3181], ["Si", 0.625, 0.625, 0.3181], ["Si", 0.875, 0.875, 0.3181], ["Si", 0.0, 0.0, 0.2727], ["Si", 0.25, 0.25, 0.2727], ["Si", 0.0, 0.5, 0.2727], ["Si", 0.25, 0.75, 0.2727], ["Si", 0.5, 0.0, 0.2727], ["Si", 0.75, 0.25, 0.2727], ["Si", 0.5, 0.5, 0.2727], ["Si", 0.75, 0.75, 0.2727], ["Si", 0.125, 0.375, 0.2272], ["Si", 0.375, 0.125, 0.2272], ["Si", 0.125, 0.875, 0.2272], ["Si", 0.375, 0.625, 0.2272], ["Si", 0.625, 0.375, 0.2272], ["Si", 0.875, 0.125, 0.2272], ["Si", 0.625, 0.875, 0.2272], ["Si", 0.875, 0.625, 0.2272], ["Si", 0.0, 0.25, 0.1818], ["Si", 0.25, 0.0, 0.1818], ["Si", 0.0, 0.75, 0.1818], ["Si", 0.25, 0.5, 0.1818], ["Si", 0.5, 0.25, 0.1818], ["Si", 0.75, 0.0, 0.1818], ["Si", 0.5, 0.75, 0.1818], ["Si", 0.75, 0.5, 0.1818], ["Si", 0.125, 0.125, 0.1363], ["Si", 0.375, 0.375, 0.1363], ["Si", 0.125, 0.625, 0.1363], ["Si", 0.375, 0.875, 0.1363], ["Si", 0.625, 0.125, 0.1363], ["Si", 0.875, 0.375, 0.1363], ["Si", 0.625, 0.625, 0.1363], ["Si", 0.875, 0.875, 0.1363], ["Si", 0.9984, 0.0003, 0.0919], ["Si", 0.2469, 0.2541, 0.0911], ["Si", 0.0001, 0.5002, 0.0891], ["Si", 0.2527, 0.7477, 0.0904], ["Si", 0.4997, 0.0, 0.0889], ["Si", 0.7476, 0.252, 0.0898], ["Si", 0.5012, 0.4996, 0.091], ["Si", 0.747, 0.7521, 0.0899], ["Si", 0.1269, 0.3784, 0.0423], ["Si", 0.3708, 0.1291, 0.0462], ["Si", 0.1281, 0.8769, 0.0475], ["Si", 0.3759, 0.6204, 0.0444], ["Si", 0.6236, 0.3779, 0.0432], ["Si", 0.8749, 0.1265, 0.0458], ["Si", 0.621, 0.8729, 0.0405], ["Si", 0.8708, 0.6249, 0.0441], ["Si", 0.02, 0.2286, 0.0009], ["Si", 0.2263, 0.0238, 0.0024], ["Si", 0.9852, 0.7711, 0.0045], ["Si", 0.274, 0.4824, 0.9958], ["Si", 0.4735, 0.272, 0.001], ["Si", 0.7747, 0.9811, 0.0005], ["Si", 0.5145, 0.7207, 0.9967], ["Si", 0.7306, 0.5199, 0.9968], ["Zr", 0.4426, 0.8227, 0.6552], ["Zr", 0.1423, 0.041, 0.6181], ["O", 0.6243, 0.8411, 0.7865], ["O", 0.45, 0.6972, 0.845], ["O", 0.4605, 0.487, 0.5012], ["O", 0.1212, 0.1231, 0.9883], ["O", 0.3762, 0.3762, 0.9814], ["O", 0.2348, 0.9917, 0.5652], ["O", 0.2534, 0.4557, 0.7696], ["O", 0.9037, 0.1165, 0.6888], ["O", 0.5462, 0.2954, 0.5692], ["Zr", 0.5569, 0.656, 0.8984], ["O", 0.805, 0.9426, 0.8583], ["Zr", 0.3901, 0.5185, 0.8212], ["O", 0.9614, 0.2785, 0.9555], ["O", 0.6238, 0.6206, 0.9778], ["Zr", 0.7886, 0.7942, 0.8212], ["O", 0.9676, 0.9719, 0.5032], ["O", 0.4515, 0.8084, 0.5906], ["O", 0.9313, 0.6793, 0.799], ["O", 0.4692, 0.1984, 0.6772], ["O", 0.4619, 0.6023, 0.7572], ["Zr", 0.3822, 0.3827, 0.5441], ["O", 0.0286, 0.7379, 0.9534], ["O", 0.2386, 0.1062, 0.867], ["Zr", 0.554, 0.2578, 0.7444], ["O", 0.7086, 0.7195, 0.8762], ["Hf", 0.3572, 0.1998, 0.8274], ["O", 0.865, 0.7588, 0.5887], ["O", 0.5025, 0.9628, 0.9024], ["O", 0.6937, 0.1513, 0.7174], ["O", 0.765, 0.8129, 0.5014], ["Zr", 0.849, 0.2521, 0.7384], ["O", 0.1251, 0.1273, 0.4695], ["O", 0.0817, 0.9181, 0.6799], ["Zr", 0.0659, 0.1065, 0.8339], ["O", 0.7087, 0.2813, 0.7855], ["O", 0.1247, 0.6176, 0.4683], ["Hf", 0.6233, 0.5594, 0.7116], ["O", 0.4868, 0.3636, 0.7985], ["O", 0.0387, 0.4719, 0.6174], ["O", 0.4569, 0.7446, 0.9468], ["O", 0.7839, 0.4393, 0.7194], ["O", 0.0264, 0.0202, 0.8921], ["O", 0.0031, 0.2691, 0.8566], ["O", 0.1336, 0.7034, 0.6179], ["Zr", 0.2767, 0.6103, 0.7293], ["O", 0.6685, 0.4899, 0.6469], ["O", 0.427, 0.9003, 0.7257], ["O", 0.1886, 0.5881, 0.8397], ["O", 0.8858, 0.8797, 0.9864], ["Zr", 0.8673, 0.4448, 0.6491], ["O", 0.2138, 0.4582, 0.562], ["Hf", 0.1247, 0.6449, 0.906], ["O", 0.7843, 0.4528, 0.8538], ["Zr", 0.1433, 0.3296, 0.7283], ["Zr", 0.4368, 0.8331, 0.7917], ["O", 0.6258, 0.1237, 0.4669], ["O", 0.2064, 0.465, 0.686], ["O", 0.8605, 0.3525, 0.5853], ["Zr", 0.7253, 0.2366, 0.5639], ["O", 0.7492, 0.0145, 0.9475], ["O", 0.5236, 0.4864, 0.8725], ["O", 0.1031, 0.2071, 0.5928], ["Zr", 0.8826, 0.3695, 0.9045], ["O", 0.0057, 0.4145, 0.7728], ["O", 0.9936, 0.9497, 0.5994], ["O", 0.7888, 0.4699, 0.951], ["O", 0.9857, 0.7673, 0.8689], ["O", 0.9998, 0.4317, 0.5025], ["O", 0.7588, 0.0554, 0.5812], ["O", 0.3942, 0.4428, 0.6134], ["O", 0.7458, 0.665, 0.746], ["O", 0.3822, 0.9754, 0.8235], ["O", 0.1801, 0.2341, 0.794], ["O", 0.2779, 0.9655, 0.9566], ["Zr", 0.5384, 0.3507, 0.6397], ["O", 0.6238, 0.634, 0.4696], ["Zr", 0.8551, 0.9046, 0.5497], ["O", 0.5163, 0.1941, 0.8613], ["O", 0.5189, 0.4061, 0.707], ["Zr", 0.6436, 0.3471, 0.846], ["Hf", 0.9752, 0.9806, 0.7294], ["O", 0.0789, 0.9345, 0.7907], ["Zr", 0.7471, 0.0656, 0.6551], ["O", 0.2852, 0.7661, 0.5006], ["Hf", 0.2168, 0.5439, 0.6241], ["Zr", 0.9238, 0.575, 0.7442], ["Zr", 0.6899, 0.8449, 0.7209], ["Zr", 0.3557, 0.0738, 0.7027], ["O", 0.5884, 0.7199, 0.683], ["O", 0.3203, 0.9734, 0.6484], ["O", 0.0938, 0.6597, 0.7419], ["Zr", 0.9799, 0.7831, 0.6391], ["O", 0.7378, 0.2401, 0.8916], ["O", 0.977, 0.342, 0.6923], ["O", 0.7018, 0.2432, 0.6352], ["O", 0.4698, 0.9733, 0.5], ["O", 0.4156, 0.1503, 0.7637], ["O", 0.9619, 0.1403, 0.7719], ["O", 0.1958, 0.1661, 0.6999], ["Hf", 0.1064, 0.7565, 0.8099], ["Zr", 0.1174, 0.4068, 0.8324], ["O", 0.8393, 0.896, 0.7621], ["O", 0.6057, 0.9526, 0.6682], ["Zr", 0.36, 0.8852, 0.5406], ["O", 0.0302, 0.4904, 0.8894], ["O", 0.276, 0.745, 0.7788], ["Zr", 0.0461, 0.3624, 0.5628], ["O", 0.9128, 0.6157, 0.6748], ["O", 0.2164, 0.798, 0.8752], ["O", 0.7805, 0.2667, 0.502], ["O", 0.2939, 0.2724, 0.5022], ["O", 0.3359, 0.6687, 0.6679], ["Hf", 0.6115, 0.1043, 0.9119], ["O", 0.8374, 0.8911, 0.6793], ["Zr", 0.3217, 0.9447, 0.8929], ["O", 0.2947, 0.3698, 0.8524], ["O", 0.2265, 0.5554, 0.9512], ["O", 0.5357, 0.196, 0.96], ["Zr", 0.9132, 0.8985, 0.9095]]}, "definitions": "The barrier for holes is the channel's valence edge less the insulator's, and that for electrons is the insulator's conduction edge less the channel's. By our own rule, the glass's valence edge passes over one filled level for every 20 anions, which in oxides usually puts it 0.2 to 0.7 eV under the highest, and with nitrogen can put it further. Its conduction edge passes over up to as many empty levels that are spread over fewer than ten atoms.", "run_times": ["r²SCAN and HSE06 on the channel's crystal in our DFT code (8 atoms): 26 s on 16 vCPUs (Intel Xeon).", "melt, quench and vibrations of the glass with PET-MAD, 6 runs (105 atoms): 776 to 2,480 s each on 4 vCPUs (AMD EPYC, Intel Xeon).", "r²SCAN relaxation of the glass in our DFT code, 6 runs (105 atoms): 126 to 591 s each on 16 vCPUs (AMD EPYC, Intel Xeon).", "levels of the glass in our DFT code, once with HSE06 and twice with dielectric-dependent PBE0, 6 runs (105 atoms): 230 to 538 s each on 16 vCPUs (AMD EPYC, Intel Xeon).", "melt and quench of the insulator on the channel with PET-MAD, 10 runs (209 atoms): 1,009 to 3,048 s each on 16 vCPUs (AMD EPYC).", "r²SCAN relaxation of the stack in our DFT code, 10 runs (209 atoms): 122 to 432 s each on 16 vCPUs (AMD EPYC, Intel Xeon)."]}